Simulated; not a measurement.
{"formula": "Rb2MgH4", "space_group": "Pnma", "property": "infrared spectrum", "method": {"name": "r²SCAN, from the harmonic vibrations at Γ and the Born charges", "program": "dft", "known_error": "In our tests of r²SCAN on 200 measured infrared and Raman lines of 41 crystals, half of the frequencies were within 1.6% and nine in ten within 7%, soft ones worst, but no intensity was compared with a measurement."}, "notes": ["By symmetry, the optical modes are 13Ag + 8B1g + 13B2g + 8B3g, seen in Raman spectra alone; 12B1u + 7B2u + 12B3u, seen in infrared spectra alone; and 8Au, seen in neither.", "Only a few kinds of bond are examined in naming a mode's motion, so it may also stretch others.", "The lines are at their harmonic, transverse frequencies. Stability away from Γ wasn't calculated. Intensities are areas, averaged over directions and for a mole of the formula as it's written. A relative one has the largest as 100, and is null where symmetry forbids the line. Brackets give the direction of the field that is absorbed. Only the main shares of the kinetic energy are given.", "The remaining notes are on the crystal's structure and ground state.", "The gap in r²SCAN is typically 20 to 30% too narrow, by our tests."], "caution": "Some of these results are doubtful; see the notes after them.", "values": {"infrared_active_lines": 31, "strongest_line_cm-1": 544, "its_intensity_km_per_mol": 1788, "total_intensity_km_per_mol": 8946, "highest_polar_longitudinal_frequency_cm-1": 1380, "lines": [{"frequency_cm-1": 23, "symmetry": "Au", "relative_intensity": null, "raman_active": false, "kinetic_energy": "Rb 81%"}, {"frequency_cm-1": 38, "symmetry": "Ag", "relative_intensity": null, "raman_active": true, "kinetic_energy": "Rb 95%"}, {"frequency_cm-1": 41, "symmetry": "B1u (∥ c)", "relative_intensity": 0, "raman_active": false, "kinetic_energy": "Rb 88%"}, {"frequency_cm-1": 42, "symmetry": "B3g", "relative_intensity": null, "raman_active": true, "kinetic_energy": "Rb 95%"}, {"frequency_cm-1": 45, "symmetry": "B3u (∥ a)", "relative_intensity": 0, "raman_active": false, "kinetic_energy": "Rb 100%"}, {"frequency_cm-1": 46, "symmetry": "B1g", "relative_intensity": null, "raman_active": true, "kinetic_energy": "Rb 92%"}, {"frequency_cm-1": 47, "symmetry": "B2g", "relative_intensity": null, "raman_active": true, "kinetic_energy": "Rb 99%"}, {"frequency_cm-1": 47, "symmetry": "Au", "relative_intensity": null, "raman_active": false, "kinetic_energy": "Rb 96%"}, {"frequency_cm-1": 54, "symmetry": "B1g", "relative_intensity": null, "raman_active": true, "kinetic_energy": "Rb 94%"}, {"frequency_cm-1": 57, "symmetry": "Ag", "relative_intensity": null, "raman_active": true, "kinetic_energy": "Rb 96%"}, {"frequency_cm-1": 58, "symmetry": "B3g", "relative_intensity": null, "raman_active": true, "kinetic_energy": "Rb 98%"}, {"frequency_cm-1": 58, "symmetry": "B2g", "relative_intensity": null, "raman_active": true, "kinetic_energy": "Rb 95%"}, {"frequency_cm-1": 59, "symmetry": "Ag", "relative_intensity": null, "raman_active": true, "kinetic_energy": "Rb 96%"}, {"frequency_cm-1": 62, "symmetry": "B1u (∥ c)", "relative_intensity": 1, "raman_active": false, "kinetic_energy": "Rb 92%"}, {"frequency_cm-1": 63, "symmetry": "B2u (∥ b)", "relative_intensity": 0, "raman_active": false, "kinetic_energy": "Rb 94%"}, {"frequency_cm-1": 68, "symmetry": "Ag", "relative_intensity": null, "raman_active": true, "kinetic_energy": "Rb 94%"}, {"frequency_cm-1": 73, "symmetry": "B3u (∥ a)", "relative_intensity": 0, "raman_active": false, "kinetic_energy": "Rb 100%"}, {"frequency_cm-1": 75, "symmetry": "B3u (∥ a)", "relative_intensity": 0, "raman_active": false, "kinetic_energy": "Rb 99%"}, {"frequency_cm-1": 80, "symmetry": "B2g", "relative_intensity": null, "raman_active": true, "kinetic_energy": "Rb 98%"}, {"frequency_cm-1": 86, "symmetry": "B2u (∥ b)", "relative_intensity": 14, "raman_active": false, "kinetic_energy": "Mg 46%, H 39%", "motion": "shifts MgH₄ groups"}, {"frequency_cm-1": 86, "symmetry": "B2g", "relative_intensity": null, "raman_active": true, "kinetic_energy": "Rb 95%"}, {"frequency_cm-1": 94, "symmetry": "B1u (∥ c)", "relative_intensity": 0, "raman_active": false, "kinetic_energy": "Rb 100%"}, {"frequency_cm-1": 108, "symmetry": "Au", "relative_intensity": null, "raman_active": false, "kinetic_energy": "Mg 56%, H 26%, Rb 18%", "motion": "shifts MgH₄ groups"}, {"frequency_cm-1": 134, "symmetry": "B1g", "relative_intensity": null, "raman_active": true, "kinetic_energy": "Mg 72%", "motion": "shifts MgH₄ groups"}, {"frequency_cm-1": 138, "symmetry": "B3g", "relative_intensity": null, "raman_active": true, "kinetic_energy": "Mg 74%, H 25%", "motion": "shifts MgH₄ groups"}, {"frequency_cm-1": 142, "symmetry": "B1u (∥ c)", "relative_intensity": 9, "raman_active": false, "kinetic_energy": "Mg 68%, Rb 21%", "motion": "shifts MgH₄ groups"}, {"frequency_cm-1": 145, "symmetry": "Ag", "relative_intensity": null, "raman_active": true, "kinetic_energy": "Mg 79%", "motion": "shifts MgH₄ groups"}, {"frequency_cm-1": 146, "symmetry": "B3g", "relative_intensity": null, "raman_active": true, "kinetic_energy": "H 83%", "motion": "turns MgH₄ groups"}, {"frequency_cm-1": 158, "symmetry": "B2g", "relative_intensity": null, "raman_active": true, "kinetic_energy": "Mg 84%", "motion": "shifts MgH₄ groups"}, {"frequency_cm-1": 161, "symmetry": "B1u (∥ c)", "relative_intensity": 0, "raman_active": false, "kinetic_energy": "Mg 75%", "motion": "shifts MgH₄ groups"}, {"frequency_cm-1": 162, "symmetry": "B3u (∥ a)", "relative_intensity": 4, "raman_active": false, "kinetic_energy": "Mg 83%", "motion": "shifts MgH₄ groups"}, {"frequency_cm-1": 168, "symmetry": "B3u (∥ a)", "relative_intensity": 3, "raman_active": false, "kinetic_energy": "Mg 85%", "motion": "shifts MgH₄ groups"}, {"frequency_cm-1": 169, "symmetry": "Ag", "relative_intensity": null, "raman_active": true, "kinetic_energy": "Mg 80%", "motion": "shifts MgH₄ groups"}, {"frequency_cm-1": 169, "symmetry": "B2g", "relative_intensity": null, "raman_active": true, "kinetic_energy": "Mg 85%", "motion": "shifts MgH₄ groups"}, {"frequency_cm-1": 191, "symmetry": "B2u (∥ b)", "relative_intensity": 0, "raman_active": false, "kinetic_energy": "H 75%, Mg 21%", "motion": "turns MgH₄ groups"}, {"frequency_cm-1": 207, "symmetry": "Au", "relative_intensity": null, "raman_active": false, "kinetic_energy": "H 79%, Mg 16%", "motion": "turns MgH₄ groups"}, {"frequency_cm-1": 234, "symmetry": "B1g", "relative_intensity": null, "raman_active": true, "kinetic_energy": "H 95%", "motion": "turns MgH₄ groups"}, {"frequency_cm-1": 268, "symmetry": "B2u (∥ b)", "relative_intensity": 3, "raman_active": false, "kinetic_energy": "H 93%", "motion": "turns MgH₄ groups"}, {"frequency_cm-1": 287, "symmetry": "Ag", "relative_intensity": null, "raman_active": true, "kinetic_energy": "H 91%", "motion": "turns MgH₄ groups"}, {"frequency_cm-1": 287, "symmetry": "Au", "relative_intensity": null, "raman_active": false, "kinetic_energy": "H 96%", "motion": "turns MgH₄ groups"}, {"frequency_cm-1": 300, "symmetry": "B1u (∥ c)", "relative_intensity": 0, "raman_active": false, "kinetic_energy": "H 96%", "motion": "turns MgH₄ groups"}, {"frequency_cm-1": 314, "symmetry": "B3g", "relative_intensity": null, "raman_active": true, "kinetic_energy": "H 99%", "motion": "turns MgH₄ groups"}, {"frequency_cm-1": 330, "symmetry": "B3u (∥ a)", "relative_intensity": 0, "raman_active": false, "kinetic_energy": "H 99%", "motion": "turns MgH₄ groups"}, {"frequency_cm-1": 331, "symmetry": "B2g", "relative_intensity": null, "raman_active": true, "kinetic_energy": "H 97%", "motion": "turns MgH₄ groups"}, {"frequency_cm-1": 350, "symmetry": "B1g", "relative_intensity": null, "raman_active": true, "kinetic_energy": "H 99%", "motion": "turns MgH₄ groups"}, {"frequency_cm-1": 536, "symmetry": "B2u (∥ b)", "relative_intensity": 75, "raman_active": false, "kinetic_energy": "H 91%", "motion": "bends MgH₄ groups"}, {"frequency_cm-1": 544, "symmetry": "B1u (∥ c)", "relative_intensity": 100, "raman_active": false, "kinetic_energy": "H 88%", "motion": "bends MgH₄ groups"}, {"frequency_cm-1": 557, "symmetry": "Au", "relative_intensity": null, "raman_active": false, "kinetic_energy": "H 94%", "motion": "bends MgH₄ groups"}, {"frequency_cm-1": 568, "symmetry": "Ag", "relative_intensity": null, "raman_active": true, "kinetic_energy": "H 97%", "motion": "bends MgH₄ groups"}, {"frequency_cm-1": 573, "symmetry": "Au", "relative_intensity": null, "raman_active": false, "kinetic_energy": "H 96%", "motion": "bends MgH₄ groups"}, {"frequency_cm-1": 591, "symmetry": "B3u (∥ a)", "relative_intensity": 55, "raman_active": false, "kinetic_energy": "H 95%", "motion": "bends MgH₄ groups"}, {"frequency_cm-1": 591, "symmetry": "B2u (∥ b)", "relative_intensity": 21, "raman_active": false, "kinetic_energy": "H 98%", "motion": "bends MgH₄ groups"}, {"frequency_cm-1": 599, "symmetry": "B1g", "relative_intensity": null, "raman_active": true, "kinetic_energy": "H 100%", "motion": "bends MgH₄ groups"}, {"frequency_cm-1": 603, "symmetry": "B2g", "relative_intensity": null, "raman_active": true, "kinetic_energy": "H 97%", "motion": "bends MgH₄ groups"}, {"frequency_cm-1": 605, "symmetry": "B1u (∥ c)", "relative_intensity": 0, "raman_active": false, "kinetic_energy": "H 95%", "motion": "bends MgH₄ groups"}, {"frequency_cm-1": 617, "symmetry": "B3g", "relative_intensity": null, "raman_active": true, "kinetic_energy": "H 98%", "motion": "bends MgH₄ groups"}, {"frequency_cm-1": 619, "symmetry": "B3u (∥ a)", "relative_intensity": 45, "raman_active": false, "kinetic_energy": "H 97%", "motion": "bends MgH₄ groups"}, {"frequency_cm-1": 625, "symmetry": "B1g", "relative_intensity": null, "raman_active": true, "kinetic_energy": "H 92%", "motion": "bends MgH₄ groups"}, {"frequency_cm-1": 628, "symmetry": "B3g", "relative_intensity": null, "raman_active": true, "kinetic_energy": "H 94%", "motion": "bends MgH₄ groups"}, {"frequency_cm-1": 632, "symmetry": "Ag", "relative_intensity": null, "raman_active": true, "kinetic_energy": "H 95%", "motion": "bends MgH₄ groups"}, {"frequency_cm-1": 667, "symmetry": "B2g", "relative_intensity": null, "raman_active": true, "kinetic_energy": "H 96%", "motion": "bends MgH₄ groups"}, {"frequency_cm-1": 689, "symmetry": "Ag", "relative_intensity": null, "raman_active": true, "kinetic_energy": "H 95%", "motion": "bends MgH₄ groups"}, {"frequency_cm-1": 692, "symmetry": "B1u (∥ c)", "relative_intensity": 0, "raman_active": false, "kinetic_energy": "H 98%", "motion": "bends MgH₄ groups"}, {"frequency_cm-1": 708, "symmetry": "B3u (∥ a)", "relative_intensity": 6, "raman_active": false, "kinetic_energy": "H 96%", "motion": "bends MgH₄ groups"}, {"frequency_cm-1": 743, "symmetry": "B2g", "relative_intensity": null, "raman_active": true, "kinetic_energy": "H 96%", "motion": "bends MgH₄ groups"}, {"frequency_cm-1": 1217, "symmetry": "Ag", "relative_intensity": null, "raman_active": true, "kinetic_energy": "H 97%", "motion": "stretches Mg–H antisymmetrically"}, {"frequency_cm-1": 1232, "symmetry": "B2g", "relative_intensity": null, "raman_active": true, "kinetic_energy": "H 97%", "motion": "stretches Mg–H antisymmetrically"}, {"frequency_cm-1": 1235, "symmetry": "B1u (∥ c)", "relative_intensity": 46, "raman_active": false, "kinetic_energy": "H 97%", "motion": "stretches Mg–H antisymmetrically"}, {"frequency_cm-1": 1255, "symmetry": "B1g", "relative_intensity": null, "raman_active": true, "kinetic_energy": "H 97%", "motion": "stretches Mg–H antisymmetrically"}, {"frequency_cm-1": 1256, "symmetry": "Au", "relative_intensity": null, "raman_active": false, "kinetic_energy": "H 97%", "motion": "stretches Mg–H antisymmetrically"}, {"frequency_cm-1": 1256, "symmetry": "B2u (∥ b)", "relative_intensity": 53, "raman_active": false, "kinetic_energy": "H 97%", "motion": "stretches Mg–H antisymmetrically"}, {"frequency_cm-1": 1256, "symmetry": "B3g", "relative_intensity": null, "raman_active": true, "kinetic_energy": "H 97%", "motion": "stretches Mg–H antisymmetrically"}, {"frequency_cm-1": 1268, "symmetry": "B3u (∥ a)", "relative_intensity": 33, "raman_active": false, "kinetic_energy": "H 97%", "motion": "stretches Mg–H antisymmetrically"}, {"frequency_cm-1": 1285, "symmetry": "Ag", "relative_intensity": null, "raman_active": true, "kinetic_energy": "H 97%", "motion": "stretches Mg–H antisymmetrically"}, {"frequency_cm-1": 1294, "symmetry": "B2g", "relative_intensity": null, "raman_active": true, "kinetic_energy": "H 97%", "motion": "stretches Mg–H antisymmetrically"}, {"frequency_cm-1": 1295, "symmetry": "B1u (∥ c)", "relative_intensity": 4, "raman_active": false, "kinetic_energy": "H 97%", "motion": "stretches Mg–H antisymmetrically"}, {"frequency_cm-1": 1300, "symmetry": "B3u (∥ a)", "relative_intensity": 24, "raman_active": false, "kinetic_energy": "H 97%", "motion": "stretches Mg–H antisymmetrically"}, {"frequency_cm-1": 1370, "symmetry": "Ag", "relative_intensity": null, "raman_active": true, "kinetic_energy": "H 100%", "motion": "stretches Mg–H symmetrically"}, {"frequency_cm-1": 1376, "symmetry": "B2g", "relative_intensity": null, "raman_active": true, "kinetic_energy": "H 100%", "motion": "stretches Mg–H symmetrically"}, {"frequency_cm-1": 1377, "symmetry": "B3u (∥ a)", "relative_intensity": 1, "raman_active": false, "kinetic_energy": "H 100%", "motion": "stretches Mg–H symmetrically"}, {"frequency_cm-1": 1378, "symmetry": "B1u (∥ c)", "relative_intensity": 0, "raman_active": false, "kinetic_energy": "H 100%", "motion": "stretches Mg–H symmetrically"}]}, "structure": {"cell": {"a": 8.136, "b": 6.319, "c": 11.138}, "sites": [["Rb", "4c", 0.009, 0.25, 0.1979], ["Rb", "4c", 0.3462, 0.25, 0.9151], ["Mg", "4c", 0.2762, 0.25, 0.5794], ["H", "4c", 0.188, 0.25, 0.4259], ["H", "4c", 0.5013, 0.25, 0.5801], ["H", "8d", 0.1935, 0.0126, 0.6534]], "relaxed_in": "r²SCAN", "starting_structure": "a calculated one from the Materials Project"}, "ground_state": {"method": "r²SCAN", "program": "dft", "energy_above_hull_meV_per_atom": 27, "magnetic_order": "none"}, "notes_on_the_results": {"notes": ["The Born charges, as means over directions and each element's atoms, are 1.09 for Rb, 1.27 for Mg and −0.86 for H.", "The polar mode at 86 cm⁻¹ is so soft that a small error in the forces would move it far.", "The lowest vibration at Γ, at 23 cm⁻¹, is too near zero to tell whether the crystal would distort.", "The remaining notes are on the crystal's structure and ground state.", "The crystal lies 27 meV per atom above another structure of this formula, one built by analogy in space group I4/mmm."]}, "run_times": {"this_property": ["r²SCAN DFPT Γ-point phonons, permittivity and Born charges with their ground state (28 atoms, 16 k-points, further k-points of its own for the field's response): 49 s on 16 vCPUs (Intel Xeon)."]}}